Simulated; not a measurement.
{"material": "amorphous Fe₆₁P₂₃Ti₉B₇", "nominal_atomic_percent": {"B": 7.0, "Fe": 61.0, "P": 23.0, "Ti": 9.0}, "how_its_cells_were_made": "The learned potential PET-OMat-S 1.0 cooled 4 melts of about 100 atoms (starting temperature 2400 to 3000 K) at 66 to 81 K/ps, with its pressure corrected to DFT's, to 45% of their starting temperature, and then to 300 K in a few ps. VASP, in r²SCAN at one k-point, with collinear spin from a ferromagnetic start, then relaxed each glass's atoms and volume at 0 K. So fast a quench leaves more disorder than a real glass has, and the composition may really crystallise or unmix.", "cell": "Number 4 of 4. One cell's values scatter about the glass's.", "atoms_in_the_cell": {"B": 7, "Fe": 61, "P": 23, "Ti": 9}, "structure": {"method": "A learned potential's quench, relaxed in r²SCAN by VASP.", "cubic_cell_side_angstrom": 10.582, "positions_angstrom": {"B": [[9.06, 7.3, 3.82], [5.64, 6.8, 1.55], [8.37, 2.43, 9.07], [7.89, 9.63, 1.38], [5.5, 6.62, 3.39], [3.09, 9.18, 10.12], [0.05, 8.02, 3.77]], "Fe": [[5.72, 5.49, 6.86], [2.86, 3.94, 0.45], [9.64, 5.13, 0.86], [9.61, 1.27, 8.07], [9.04, 9.5, 3.23], [0.45, 4.8, 9.42], [6.45, 8.15, 6.91], [5.98, 2.22, 2.19], [5.66, 1.18, 4.51], [10.16, 6.62, 7.79], [1.26, 8.61, 0.32], [8.21, 1.26, 1.62], [2.85, 8.95, 6.33], [7.44, 6.01, 0.69], [1.99, 3.93, 2.86], [6.25, 4.97, 2.54], [2.1, 7.77, 2.9], [9.63, 2.56, 10.56], [7.61, 3.1, 3.71], [4.75, 8.45, 2.65], [9.66, 3.66, 7.49], [8.53, 5.38, 3.15], [4.02, 1.79, 0.74], [1.24, 0.19, 7.58], [5.08, 1.21, 8.98], [6.61, 10.05, 2.91], [10.11, 3.33, 2.79], [1.31, 4.06, 5.24], [7.89, 0.33, 9.89], [3.57, 9.96, 4.31], [8.17, 1.75, 5.91], [3.11, 5.59, 6.34], [4.29, 9.15, 8.55], [2.84, 9.96, 1.57], [6.92, 2.53, 7.8], [0.18, 1.94, 5.86], [7.08, 6.7, 4.89], [7.24, 7.7, 2.73], [9.44, 8.31, 5.64], [2.63, 1.26, 5.65], [0.34, 5.9, 3.22], [6.67, 2.43, 10.37], [7.7, 4.53, 5.92], [5.34, 4.49, 0.31], [4.2, 7.3, 4.88], [9.7, 5.89, 5.47], [3.88, 7.81, 0.61], [10.16, 9.25, 9.04], [8.06, 10.03, 7.62], [6.71, 8.26, 0.47], [9.75, 10.25, 0.73], [5.89, 0.32, 6.83], [3.23, 4.65, 8.51], [7.56, 9.84, 5.25], [3.8, 5.94, 2.26], [1.49, 2.64, 7.78], [3.43, 1.86, 3.4], [2.62, 0.44, 9.66], [1.25, 7.17, 5.45], [1.47, 6.18, 0.96], [8.19, 7.71, 9.16]], "P": [[3.55, 0.31, 7.46], [7.98, 6.48, 7.14], [5.61, 4.12, 8.71], [9.63, 0.02, 6.09], [1.25, 1.96, 3.9], [1.17, 5.13, 7.3], [9.47, 3.64, 4.96], [3.42, 5.89, 10.35], [2.54, 5.76, 4.15], [0.69, 8.59, 7.1], [5.58, 9.1, 4.85], [4.24, 7.3, 7.27], [4.61, 0.31, 2.49], [4.21, 3.66, 2.22], [6.2, 2.97, 5.69], [7.92, 3.7, 1.43], [0.77, 3.76, 0.9], [6.43, 9.27, 8.95], [10.38, 6.96, 9.98], [3.22, 2.57, 9.37], [8.06, 0.91, 3.81], [0.6, 9.53, 2.31], [0.39, 0.77, 9.75]], "Ti": [[1.18, 1.37, 1.5], [9.49, 7.63, 1.53], [5.57, 6.7, 9.31], [5.39, 10.26, 0.37], [0.97, 9.99, 4.72], [2.15, 7.3, 8.73], [4.16, 2.79, 6.98], [8.05, 4.79, 9.13], [4.77, 4.53, 4.48]]}}, "density": {"method": "The volume that VASP's r²SCAN gave after the learned potential's quench.", "known_error": "Against 31 measured amorphous metals it was 3% high on average, and its root-mean-square error in a change was 9%.", "g_per_cm3": 6.48}}